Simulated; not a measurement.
{"formula": "YCuSi", "space_group": "P6_3/mmc", "property": "surface energy and work function", "of": {"face": "(0 0 0 1)", "termination": "half a plane of Y, with CuSi at 1.92 Å beneath it as cut"}, "method": {"name": "r²SCAN on a slab", "program": "our DFT code", "known_error": "In our r²SCAN tests, work functions were 0.2 eV too low on average and up to 0.7 (37 faces of 16 crystals), and five elements' mean surface energies within 21% of measurement; compounds' are untested."}, "notes": ["The surface stress is rough: in our test on one face of a metal, it went from 0.8 to 1.9 N/m with the mesh and the thickness.", "The cut leaves half of one plane on each side, and a face that ends in a whole plane can have very different values.", "The cut breaks 20.6 Y–Cu (3.05 Å) and 20.6 Y–Si (3.05 Å) bonds per nm², for the two new faces together.", "The slab is bare and stoichiometric. A learned potential (PET-OMat) chose its cut and starting positions, from which r²SCAN relaxed it. A reconstruction may have been missed, and no other thickness was tried."], "values": {"surface_energy_J_per_m2": 1.72, "work_function_eV": 2.05, "tensile_surface_stress_averaged_over_directions_N_per_m": 0.0, "outer_atoms_move_out_from_slab_middle_A": {"Y": -0.34}}, "structure": {"cell": {"a": 4.098, "c": 7.678}, "sites": [["Y", "2a", 0, 0, 0], ["Cu", "2c", "1/3", "2/3", 0.25], ["Si", "2d", "1/3", "2/3", 0.75]], "relaxed_in": "r²SCAN", "starting_structure": "a measured one from the Crystallography Open Database", "slab": {"atoms": 24, "thickness_A": 15.4, "surface_cell": {"a": 4.1, "b": 7.1, "gamma": 90.0}}}, "ground_state": {"method": "r²SCAN", "program": "our DFT code", "energy_above_hull_meV_per_atom": 0, "magnetic_order": "none"}, "notes_on_the_results": {"notes": ["Another cut of this face gives 1.84 J/m², as the mean of its two sides.", "The remaining notes are on the crystal's structure and ground state.", "An estimate puts this formula's other structure higher. It rests on a stored DFT result in ABINIT's r²SCAN, shifted by a fit to the scale of our DFT code's r²SCAN. Only the shift depends on a structure that a learned potential relaxed."]}, "run_times": {"this_property": ["The learned potential PET-OMat, first guess at the structure, which DFT may not use (6 atoms): 7 s on 4 vCPUs (Intel Xeon).", "The learned potential PET-OMat, screening and relaxations of candidate slabs, 3 runs (at most 112 atoms): from 30 s (1 face) to 5.6 min (13 faces) on 16 vCPUs (AMD EPYC), summing to 7.2 min.", "Our DFT code, r²SCAN relaxation in a fixed cell (30 atoms, 36 k-points, cell with vacuum, 7 steps): 2.4 min on 4 vCPUs (Intel Xeon 6975P-C).", "Our DFT code, r²SCAN relaxation in a fixed cell, 4 runs (cell with vacuum): from 12 s (12 atoms, 81 k-points, 6 steps) to 51 s (24 atoms, 45 k-points, 6 steps) on 16 vCPUs (AMD EPYC), summing to 2.1 min.", "Our DFT code, r²SCAN single point, 5 runs: from 20 s (12 atoms, 1,008 k-points) to 68 s (24 atoms, 112 k-points, cell with vacuum) on 16 vCPUs (AMD EPYC), summing to 3.9 min.", "Our DFT code, r²SCAN single point, 4 runs: from 12 s (6 atoms, 1,764 k-points) to 55 s (6 atoms, 2,100 k-points) on 4 vCPUs, summing to 2.4 min.", "Together these used 3.9 vCPU-hours.", "These runs were for 5 cuts of its faces together."]}}